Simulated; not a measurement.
{"formula": "FeNi5Pd12", "space_group": "Cmmm", "property": "Bader charges", "method": {"name": "r²SCAN, with Bader's analysis of the density", "program": "our DFT code", "known_error": "In our tests on over 100 crystals, our DFT code's and VASP's mean charges of an element differed by 0.01 e in the median, and by about 0.3 e at most, in perchlorates, where our DFT code's match a calculation with all the electrons."}, "notes": ["Sites are numbered by element in the order of the structure's list, and are given only where an element's atoms differ by 0.05 e or more.", "A Bader charge is not an oxidation state: in a salt it's usually smaller, and in an alloy it also counts how the atoms share the space.", "Our own script averages the atoms' charges, and gives any maximum of the density on a bond between two like atoms of a non-metal or metalloid to those atoms.", "Electrons between the atoms, as in an electride, count as an atom's unless the density has a maximum there.", "The remaining notes are on the crystal's structure and ground state.", "r²SCAN puts the magnetic metals Cr, Fe and Co too low in energy beside many of their compounds, so one that has been made can seem unstable, most of all where that element is among its competing phases.", "r²SCAN can give a metal moments that are too large, or that the real one lacks, and can choose the wrong order."], "values": {"mean_charges_e": {"Fe": 0.83, "Ni": 0.31, "Pd": -0.2}, "charges_of_unlike_sites_e": {"Ni1": 0.35, "Ni2": 0.33, "Ni3": 0.27, "Pd1": -0.18, "Pd2": -0.24, "Pd3": -0.21, "Pd4": -0.18}, "mean_basin_volumes_Å3": {"Fe": 10.1, "Ni": 10.7, "Pd": 15.3}}, "structure": {"cell": {"a": 10.936, "b": 11.625, "c": 3.877}, "sites": [["Fe", "2a", 0, 0, 0], ["Ni", "2c", 0.5, 0, 0.5], ["Ni", "4i", 0, 0.3322, 0], ["Ni", "4j", 0, 0.1654, 0.5], ["Pd", "4g", 0.3457, 0, 0], ["Pd", "4h", 0.1588, 0, 0.5], ["Pd", "8p", 0.1572, 0.1664, 0], ["Pd", "8q", 0.1558, 0.333, 0.5]], "relaxed_in": "r²SCAN", "starting_structure": "a calculated one from the Alexandria database"}, "ground_state": {"method": "r²SCAN", "program": "our DFT code", "energy_above_hull_meV_per_atom": 2, "magnetic_order": "ferromagnetic"}, "run_times": {"this_property": ["Our DFT code, r²SCAN single point with Bader charges (18 atoms, 900 k-points, spin-polarised): 2.6 min on 16 vCPUs (AMD EPYC)."]}}